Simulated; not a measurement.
{"formula": "CrRh5Pd2", "space_group": "I4/mmm", "property": "relaxed structure and formation energy", "method": {"name": "r²SCAN", "program": "dft", "known_error": "On magnetic metals in our tests, it missed measured formation enthalpies by 0.08 eV per atom and volumes by 2% on average. Its competing phases and elements may have used any of our builds. Put on one zero, their energies agreed within 0.13 meV per atom in nine of ten, but about one magnetic run in fifty ended in another state."}, "notes": ["A learned potential took the relaxation's first steps, and DFT finished it. No distortion of lower symmetry was looked for, except any that an order of spins or orbitals brings, so the crystal may be unstable against one.", "The hull is built from a list of measured and predicted phases of these elements, in the same method. Most of those were relaxed by a learned potential and then loosely by DFT, which in a few left the potential's cell as it was.", "In our tests the cohesive energies of 22 transition metals missed by 0.4 eV per atom on average, and a compound carries its elements' errors in proportion.", "The states at the Fermi level are averaged over about 0.1 eV.", "A label such as Rh1 counts that element's sites, in the structure's order.", "Our list of phases has no other structure of this formula, so none was compared.", "r²SCAN puts the magnetic metals Cr, Fe and Co too low in energy beside many of their compounds, so one that has been made can seem unstable, most of all where that element is among its competing phases. In our tests, the formation energies of CoSb, Co₂P, Zr₂Co, HfCo₂, FeGe, FeSi and Cr₃Si lay about 0.1 to 0.2 eV per atom above measured ones, but those of Pt's alloys with Cr or Fe (CrPt₃, FePt, FePt₃ and Fe₃Pt) lay about as far below.", "r²SCAN can give a metal moments that are too large, or that the real one lacks, and can choose the wrong order."], "values": {"formation_energy_eV_per_atom": -0.052, "energy_above_hull_meV_per_atom": 28, "cohesive_energy_eV_per_atom": 4.91, "band_gap_eV": 0.0, "states_at_fermi_level_per_eV_per_atom": 1.05, "unenhanced_sommerfeld_coefficient_mJ_per_K2_per_mol_of_atoms": 2.48, "density_g_per_cm3": 11.63, "volume_Å3_per_atom": 13.91, "magnetic_order": "ferrimagnetic", "kind_of_order_is_decided_in_this_method": true, "net_moment_μB_per_formula_unit": 0.49, "dimensions_of_bonding": 3, "is_polar": false, "nearest_neighbours_Å": {"Cr–Rh": 2.64, "Rh–Rh": 2.64, "Pd–Pd": 2.69}, "neighbours": {"Cr": "12 Rh (8 at 2.64 and 4 at 2.69 Å) [cuboctahedron]", "Rh1": "8 Rh at 2.64 Å and 4 Cr at 2.69 Å [cuboctahedron]", "Rh2": "2 Cr at 2.64 Å, 6 Rh (2 at 2.64 and 4 at 2.69 Å) and 4 Pd (2 at 2.76 and 2 at 2.78 Å) [cuboctahedron]", "Pd": "4 Pd at 2.69 Å and 8 Rh (4 at 2.76 and 4 at 2.78 Å) [cuboctahedron]"}, "shortest_distances_of_other_pairs_Å": {"Cr–Cr": 3.8, "Cr–Pd": 3.86}, "lowest_mixture_of_other_formulas": [{"formula": "CrRh3", "space_group": "Pm-3m", "share_of_atoms": 0.375, "formation_energy_eV_per_atom": -0.155, "structure_is_from": "the Materials Project"}, {"formula": "Rh", "share_of_atoms": 0.344}, {"formula": "CrPd8", "space_group": "I4/mmm", "share_of_atoms": 0.281, "formation_energy_eV_per_atom": -0.078, "structure_is_from": "OQMD"}], "energy_above_that_mixture_meV_per_atom": 28}, "structure": {"cell": {"a": 3.804, "c": 15.379}, "sites": [["Cr", "2a", 0, 0, 0], ["Rh", "2b", 0, 0, 0.5], ["Rh", "8g", 0, 0.5, 0.1194], ["Pd", "4e", 0, 0, 0.251]], "relaxed_in": "r²SCAN", "before_relaxation": {"source": "a calculated one from the Alexandria database", "space_group": "I4/mmm", "cell": {"a": 3.831, "c": 15.479}, "sites": [["Cr", "2a", 0, 0, 0], ["Rh", "2b", 0, 0, 0.5], ["Rh", "8g", 0, 0.5, 0.1178], ["Pd", "4e", 0, 0, 0.2515]]}}, "notes_on_the_results": {"notes": ["The formation energy is relative to antiferromagnetic bcc Cr, fcc Rh and fcc Pd (ferromagnetic in r²SCAN, unlike the real metal; the moments lower that metal by about 10 meV per Pd atom)."]}, "run_times": {"relaxation_and_ground_state": ["The learned potential PET-OMat, first guess at the structure, which DFT may not use (8 atoms): 9 s on 4 vCPUs (AMD EPYC).", "r²SCAN single point, 2 runs (8 atoms, spin-polarised): 14 s (72 k-points) and 35 s (400 k-points, light settings) on 4 vCPUs (AMD EPYC).", "r²SCAN relaxation, 3 runs (spin-polarised): from 13 s (8 atoms, 400 k-points, 5 steps) to 74 s (32 atoms, 196 k-points, 4 steps) on 16 vCPUs (AMD EPYC), summing to 1.8 min.", "r²SCAN single point, 5 runs: from 7 s (8 atoms, 400 k-points, light settings) to 27 s (8 atoms, 800 k-points, spin-polarised) on 4 vCPUs (AMD EPYC), summing to 81 s.", "r²SCAN single point, 5 runs (spin-polarised): from 14 s (16 atoms, 200 k-points, light settings) to 52 s (32 atoms, 196 k-points) on 16 vCPUs (AMD EPYC), summing to 2.0 min.", "r²SCAN single point with band energies (8 atoms, 800 k-points, bands at 172 k-points, spin-polarised): 17 s on 16 vCPUs (AMD EPYC).", "Together these used 74 vCPU-minutes."]}}